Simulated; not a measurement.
{"formula": "MnNb3O6", "space_group": "C2/m", "property": "Bader charges", "method": {"name": "r²SCAN+U (U = 1.7 eV on Mn), with Bader's analysis of the density", "program": "our DFT code", "known_error": "In our tests on over 100 crystals, our DFT code's and VASP's mean charges of an element differed by 0.01 e in the median, and by about 0.3 e at most, in perchlorates, where our DFT code's match a calculation with all the electrons."}, "notes": ["Sites are numbered by element in the order of the structure's list, and are given only where an element's atoms differ by 0.05 e or more.", "A Bader charge is not an oxidation state: in a salt it's usually smaller, and in an alloy it also counts how the atoms share the space.", "Our own script averages the atoms' charges, and gives any maximum of the density on a bond between two like atoms of a non-metal or metalloid to those atoms.", "The remaining notes are on the crystal's structure and ground state.", "In our tests on oxides of divalent Mn or Ni, the gap in r²SCAN with a U was mostly too narrow, by up to 1.8 eV.", "r²SCAN+U can choose the wrong magnetic order, or give one to a crystal that really has none."], "structure": {"cell": {"a": 9.661, "b": 10.153, "c": 6.562, "beta": 132.7}, "sites": [["Mn", "4i", 0.0187, 0, 0.2667], ["Nb", "4i", 0.4994, 0, 0.1965], ["Nb", "8j", 0.2219, 0.276, 0.2205], ["O", "4g", 0, 0.1497, 0], ["O", "4h", 0, 0.1464, 0.5], ["O", "8j", 0.1922, 0.3639, 0.9158], ["O", "8j", 0.198, 0.3663, 0.4728]], "relaxed_in": "r²SCAN+U (U = 1.7 eV on Mn)", "starting_structure": "a measured one from the Crystallography Open Database"}, "values": {"mean_charges_e": {"Mn": 1.57, "Nb": 2.06, "O": -1.29}, "charges_of_unlike_sites_e": {"Nb1": 1.62, "Nb2": 2.29, "O1": -1.29, "O2": -1.35, "O3": -1.27, "O4": -1.29}, "mean_basin_volumes_Å3": {"Mn": 10.4, "Nb": 12.0, "O": 12.0}}, "ground_state": {"method": "r²SCAN+U", "program": "our DFT code", "energy_above_hull_meV_per_atom": 21, "magnetic_order": "antiferromagnetic"}, "notes_on_the_results": {"notes": ["The remaining notes are on the crystal's structure and ground state.", "The crystal's relaxation began in space group Immm with 20 atoms in the primitive cell, and didn't keep that symmetry."]}, "run_times": {"this_property": ["Our DFT code, r²SCAN+U single point with Bader charges (40 atoms, 192 k-points, spin-polarised): 96 s on 16 vCPUs (AMD EPYC)."]}}